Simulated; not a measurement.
{"property": "core-level binding energies and their shifts (XPS)", "surface": "amorphous SiO₂ with 4.1 OH per nm²", "species": "What this step leaves on the surface.", "step": "Later ligand exchange, on amorphous SiO₂ with 4.1 OH per nm²: first MoCl₅ binds at O–H and loses Cl as HCl; and in this step the grafted group loses Cl as HCl to another O–H", "equation": "O–H* + O–MoCl₄* → (O)₂MoCl₃* + HCl", "notation": "A star marks what is bound to the surface. The atoms before a grafted atom count the surface's hydrogens that its ligands have taken, and it may be bonded to more.", "molecules": ["MoCl₅, molybdenum pentachloride", "HCl, hydrogen chloride"], "structure_from": "r²SCAN+rVV10 in our DFT code relaxed it, after a search with a learned potential. In that functional the step's energy is +0.97 eV, where a negative one is downhill. That doesn't show that the step occurs, and the product may have lower forms.", "series": ["Core levels after a step on several surfaces: first MoCl₅ binds at X–H and loses Cl as HCl; and in this step the grafted group loses Cl as HCl to another X–H, changing the surface", "Core levels after a step on amorphous SiO₂ with 4.1 OH per nm²: first MCl₅ binds at O–H and loses Cl as HCl; and in this step the grafted group loses Cl as HCl to another O–H, changing the central atom M", "Core levels after a step on amorphous SiO₂ with 4.1 OH per nm²: first a precursor of Mo binds at O–H and loses Cl as HCl; and in this step the grafted group loses Cl as HCl to another O–H, changing the rest of the precursor", "Core levels after a step on amorphous SiO₂ with 4.1 OH per nm²: MoCl₅ loses one Cl after another, the first as it arrives from the gas, changing the number of ligands already lost"], "slab": "The slab was cut from a glass that the learned potential PET-MAD-S 1.6 quenched from the melt, and that r²SCAN+rVV10 relaxed to zero stress. Its lower part is held, and the cut bonds there are capped with H or OH. That potential chose which silanols to condense, and annealed the top, and r²SCAN+rVV10 then chose among several forms. Here its cell has 60 O, 29 Si, 10 H, Mo and 3 Cl in all, on 1.45 nm², which makes 0.69 of the added species per nm². This is one patch of 1.5 nm² of one glass, whose sites differ from each other and from other patches'. It has strained small rings, and hollows about 5 Å deep. The clean face is metastable, as a rearranged form of a slab of 101 atoms lies about 1.6 eV lower in r²SCAN+rVV10.", "definition": "A binding energy is the energy that takes one electron out of that atom's core shell, with the other electrons relaxed and the nuclei held, as in the main line of an X-ray photoelectron spectrum (XPS). It counts from the clean face's vacuum level, with the substrate's own lines held where they are on the clean face, as spectra are aligned in practice. A measured spectrum counts from the sample's Fermi level, and so lies several eV lower, so it's the distances between the lines here, the substrate's included, that compare with one. A shift is this line less the other, so that a positive one is a higher binding energy. Its initial-state part is the change in the depth of the shell's Kohn–Sham level without a hole, and its final-state part is the rest, which is negative where the hole is better screened. Satellites, multiplets and vibrations are left out.", "method": "Plane-wave PAW DFT in VASP 6.6.1, in r²SCAN, HSE06 and PBEsol, all on that one structure, with a cutoff of 450 eV, real-space projectors, Gaussian smearing of 0.05 eV, the Γ point, and the Coulomb kernel cut off across the vacuum. The PAW files are O, Si_GW, H, Mo_sv and Cl_GW. Each energy is the difference of two self-consistent total energies, with and without the hole (ΔSCF). The hole is spherical and has no spin, and the rest of the core is frozen. The runs are spin-polarised, with the total moment held at 1 μB. The electron leaves the slab. Our own classical correction turns the thin slab, with a hole in every cell, into a thick solid with one hole. It treats the hole as a charge in a layered dielectric (after Komsa and Pasquarello, Phys. Rev. Lett. 110, 095505, 2013), whose permittivity is the slab's own answer to a field in r²SCAN. With a hole the bands' fillings are held, with few or no empty bands, so VASP's warnings of too few bands and of their order are expected. The energy is minimised until a step gains under 3 meV, or for at most 21 steps (twice, if those still gain over 30), in PBEsol from the ground state's orbitals, and then in each other functional from the last one's. That aims at the state which grows out of the ground state, though where the hole pulls an empty level down, electrons can drift into it. Charges are Bader's, from critic2, and count the hole's own. They're only a rough guide to a shift, since a hole makes its atom's basin swell, and the border between two atoms of one element moves easily. So a species' gain of Bader electrons overstates what the hole draws from the slab, most of all where its atom is bonded to the surface. A bond here is a distance within about 0.4 Å of the sum of two covalent radii.", "scale": "", "known_errors": "Our lab check was on OH, water and small molecules on oxides, half of them on TiO₂. r²SCAN missed 14 measured shifts between two lines of one element in one sample by 0.30 eV on average, or 11% of their mean size (HSE06 by 0.31 eV and PBEsol by 0.29 eV), and by 1.1 at most, and had the right sign in 14 of the 14 of 0.2 eV or more. It missed 4 distances between lines of unlike elements by 0.34 eV on average, or 0.16% (HSE06 by 0.26 eV and PBEsol by 0.53 eV), and by 0.5 at most. That met our own marks. It had no case like this one, with such a species on this sort of substrate, so these values' errors may be larger. A transition metal's own line in a compound is less sure: r²SCAN missed 6 measured shifts of Ti, Cr, Fe and Co between gases by 0.45 eV on average, or 18% (HSE06 by 0.30 eV). The scale of Mo is set in a metallic crystal, and carries over to other materials less well. On such scales r²SCAN's binding energies of gases were off from measurements by -0.1 to +0.1 eV for Sn, -1.2 to -0.3 eV for Ti, -1.1 to -0.3 eV for Cr, +0.3 to +0.4 eV for Fe and +0.2 to +0.9 eV for Co (at most 0.3%), and no other element was tested. A distance between such a line and another element's has that error too, and shifts between like compounds should be surer. On the molecules by which we chose the PAW files, r²SCAN's shifts differed on average from those of all-electron PySCF, whose whole core relaxes, by 0.17 eV for Mo (3%; 4 molecules; 0.04 eV in the final-state part alone), 0.09 eV for Cl (3%; 7 molecules; 0.03 eV in the final-state part alone), 0.03 eV for O (2%; 8 molecules; 0.05 eV in the final-state part alone) and 0.18 eV for Si (7%; 6 molecules; 0.11 eV in the final-state part alone). In tests on a few insulators and semiconductors, a line moved by 0.03 eV on average and 0.16 at most with the holes twice as far apart, at the same coverage (21 holes, in PBEsol); by 0.03 eV on average and 0.10 at most with a thicker slab (9 holes, in PBEsol); by 0.01 eV on average and 0.08 at most with a finer k-mesh (15 holes, in PBEsol); by 0.03 eV on average and 0.13 at most with a cutoff of 600 eV and exact projectors (9 holes, in r²SCAN). Between our thin slabs of one compound, the distance of the substrate's own lines from each other varies by up to about 0.4 eV (0.7 in SrTiO₃). No shift of a surface species from a free molecule was checked against measurements, and such a one also has the error of the face's vacuum level. The lines are for this coverage, and include the field of the species in the other cells. In three PBEsol tests outside metals, a quarter of the coverage moved a line by 0.14 to 0.37 eV, or 14 to 27% of the species' change to the vacuum level. A line also depends on its structure: bonds 0.02 Å shorter moved one molecule's Hf 4f by 0.22 eV.", "substrate": {"about": "Its own lines are of a hole on one atom near the clean slab's middle, which is only 5 Å under its outermost atoms, moved by their initial-state shifts to the mean of that element's atoms there.", "binding_energy_eV": {"Si 2p3/2": {"r²SCAN": 108.86, "HSE06": 108.91, "PBEsol": 108.59}, "O 1s": {"r²SCAN": 538.2, "HSE06": 538.17, "PBEsol": 538.16}}, "standard_deviation_of_those_atoms'_levels_in_r²SCAN_eV": {"Si": 0.18, "O": 0.16}, "electronic_permittivity_in_the_slab's_middle_in_r²SCAN": 2.3, "change_of_the_vacuum_level_from_the_clean_face's_in_r²SCAN_eV": 0.12}, "lines": [{"line": "Mo 3d5/2", "atom": "Mo1", "which_is": "Mo in Cl3Mo, bonded to 3 Cl, and to 2 O of the surface", "atoms_like_it_with_itself": 1, "bond_lengths_ang": {"Cl": [2.26, 2.34, 2.35], "surface O": [1.78, 1.85]}, "height_over_the_clean_face's_outermost_heavy_atom_ang": 0.7, "doubt": "Its energy was slow to settle, probably as electrons drifted into a level that the hole pulls down. So every functional's value may include some or all of that transfer, and a measured line may be split, or lie higher. The atom has a moment, so its measured line is split by the hole's spin, and this is only about the mean of those parts. The functionals differ by over 1 eV, which is far more than usual.", "binding_energy_eV": {"r²SCAN": 238.71, "HSE06": 239.5, "PBEsol": 238.13}, "shifts": [{"from": "free Mo(CO)6's Mo bonded to 6 C", "eV": {"r²SCAN": 3.86, "HSE06": 4.65, "PBEsol": 3.34}, "initial-state_part_in_r²SCAN_eV": 4.31, "final-state_part_in_r²SCAN_eV": -0.45}], "in_r²SCAN": {"bader_charge_without_and_with_the_hole_e": [2.32, 2.03], "species'_gain_of_bader_electrons_with_the_hole": 0.56, "moment_without_and_with_the_hole_muB": [0.82, 0.71], "correction_for_the_hole's_images_already_included_eV": 2.4}}, {"line": "Cl 2p3/2", "atom": "Cl2", "which_is": "Cl in Cl3Mo, bonded to Mo", "atoms_like_it_with_itself": 3, "bond_lengths_ang": {"Mo": [2.34]}, "hydrogen_bonds": ["accepted from O, 2.50 Å from the H"], "height_over_the_clean_face's_outermost_heavy_atom_ang": -0.3, "binding_energy_eV": {"r²SCAN": 204.89, "HSE06": 204.96, "PBEsol": 204.88}, "shifts": [{"from": "free HCl's Cl bonded to H", "eV": {"r²SCAN": -2.5, "HSE06": -2.43, "PBEsol": -2.51}, "initial-state_part_in_r²SCAN_eV": 0.03, "final-state_part_in_r²SCAN_eV": -2.53}], "in_r²SCAN": {"bader_charge_without_and_with_the_hole_e": [-0.52, 0.08], "species'_gain_of_bader_electrons_with_the_hole": 0.19, "range_of_the_like_atoms'_initial-state_shifts_from_this_one_eV": [-0.07, 0.31], "correction_for_the_hole's_images_already_included_eV": 2.39}}, {"line": "O 1s", "atom": "O3", "which_is": "surface O bonded to Si, and to Mo of the species", "atoms_like_it_with_itself": 1, "bond_lengths_ang": {"Si": [1.63], "species Mo": [1.85]}, "height_over_the_clean_face's_outermost_heavy_atom_ang": -0.4, "binding_energy_eV": {"r²SCAN": 537.99, "HSE06": 538.01, "PBEsol": 538.0}, "shifts": [{"from": "the substrate's own line", "eV": {"r²SCAN": -0.22, "HSE06": -0.16, "PBEsol": -0.16}, "initial-state_part_in_r²SCAN_eV": 0.8, "final-state_part_in_r²SCAN_eV": -1.02}], "in_r²SCAN": {"bader_charge_without_and_with_the_hole_e": [-1.29, -0.8], "correction_for_the_hole's_images_already_included_eV": 2.37}}, {"line": "O 1s", "atom": "O4", "which_is": "surface O bonded to Si, and to Mo of the species", "atoms_like_it_with_itself": 1, "bond_lengths_ang": {"Si": [1.67], "species Mo": [1.78]}, "height_over_the_clean_face's_outermost_heavy_atom_ang": 0.0, "binding_energy_eV": {"r²SCAN": 538.74, "HSE06": 538.79, "PBEsol": 538.72}, "shifts": [{"from": "the substrate's own line", "eV": {"r²SCAN": 0.53, "HSE06": 0.62, "PBEsol": 0.56}, "initial-state_part_in_r²SCAN_eV": 1.71, "final-state_part_in_r²SCAN_eV": -1.18}], "in_r²SCAN": {"bader_charge_without_and_with_the_hole_e": [-1.19, -0.75], "correction_for_the_hole's_images_already_included_eV": 2.38}}], "agreement_of_the_functionals": {"shifts_whose_sign_they_agree_on": 4, "shifts_whose_sign_they_disagree_on": 0, "their_mean_span": "0.38 eV, or 22% of the shifts' mean size"}, "clean_face's_top_atoms'_binding_energies_in_r²SCAN_eV": ["O bonded to H and Si, 0.0 Å deep: 537.80", "O bonded to H and Si, 0.4 Å deep: 538.92", "O bonded to 2 Si, 2.8 Å deep: 538.15"], "structure": {"about": "In Å, with z along the outward normal. The atoms with lines are numbered, and the rest of the species and the slab's nearest atoms follow.", "cell_ang": [[12.048, 0.0, 0.0], [-0.184, 12.041, 0.0], [0.0, 0.0, 23.0]], "atoms": ["Mo1 0.00 0.00 0.00", "Cl2 -1.90 0.99 -0.93", "O3 0.99 1.12 -1.08", "O4 -0.27 -1.63 -0.67", "Cl 2.05 -0.55 1.01", "Cl -0.81 0.50 2.05", "Si 0.96 2.36 -2.14", "Si 0.01 -2.47 -2.08", "H 3.37 0.74 -0.42", "H -0.95 3.24 -1.46", "O -1.17 -3.54 -2.07", "O 2.44 2.98 -2.09", "O 1.43 -3.19 -1.93", "O -0.18 -1.42 -3.31", "O -0.04 3.52 -1.60", "O 0.61 1.84 -3.64", "O 3.97 0.94 -1.15", "H 3.80 -2.74 -0.44", "Si 3.91 2.30 -2.00"]}, "run_times": ["the ground state of a slab in VASP, in PBEsol and then r²SCAN and then HSE06, with its answer to a field (103 atoms): 1,554 s on 16 vCPUs (AMD EPYC).", "a core hole of a slab in VASP, in PBEsol and then r²SCAN and then HSE06, 4 runs (103 atoms): 1,134 to 1,565 s each on 16 vCPUs (AMD EPYC)."]}